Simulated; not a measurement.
{"formula": "KBiF6", "space_group": "P4_2/mcm", "property": "phonon spectrum", "method": {"name": "harmonic phonons by finite displacements in r²SCAN", "program": "Our DFT code for the forces and phonopy 4.13 for the interpolation, with our own scripts for the force constants and sums", "known_error": "In our tests of r²SCAN, 11 of 136 crystals with a measured structure had an imaginary mode, and in 7 crystals whose lowest mode was at 20i to 73i cm⁻¹, VASP's lay within 9 cm⁻¹ of it."}, "notes": ["The force constants are from frozen waves at 6 distinct wavevectors, on a superlattice that is at least 10 Å across.", "The LO–TO splitting is from Born charges and ε∞ found by perturbation theory in our DFT code with r²SCAN.", "The optical frequencies at Γ are without the shift of the longitudinal modes.", "The zone's boundary is listed only where a wave doubles the cell.", "The dispersion's lines are in the reciprocal axes of the conventional cell, and run from Γ up to the wave that doubles the primitive cell. A point with * is interpolated, which is least sure for the lowest branches, and can make a real mode imaginary. At ζ = 0 the longitudinal modes have their shift for that direction.", "A negative frequency is an imaginary one.", "The vibrations are calculated without spin–orbit coupling, which can shift them with such heavy atoms.", "The remaining notes are on the crystal's structure and ground state.", "The gap of a halide in r²SCAN is typically 25 to 35% too narrow, by our tests."], "caution": "Some of these results are doubtful; see the notes after them.", "values": {"has_imaginary_modes": true, "most_imaginary_frequency_cm-1": -31, "most_imaginary_at": "Γ", "highest_frequency_cm-1": 592, "optical_frequencies_at_gamma_cm-1": [-31, 35, 35, 35, 35, 54, 57, 72, 96, 96, 116, 117, 131, 137, 137, 139, 139, 150, 161, 161, 168, 193, 193, 195, 208, 208, 208, 210, 210, 219, 229, 246, 251, 499, 501, 520, 520, 532, 532, 554, 562, 562, 564, 566, 587], "highest_longitudinal_frequency_at_gamma_cm-1": 592, "frequencies_at_zone_boundary_cm-1": {"M": [-19, -19, 27, 27, 34, 40, 44, 44, 51, 80, 85, 96, 96, 97, 111, 116, 127, 127, 141, 144, 144, 153, 163, 163, 193, 199, 203, 208, 220, 220, 220, 220, 232, 232, 241, 255, 513, 524, 524, 524, 536, 536, 559, 563, 564, 568, 568, 568], "Z": [7, 7, 18, 18, 27, 27, 37, 37, 56, 56, 90, 90, 115, 115, 135, 135, 135, 135, 137, 137, 146, 146, 166, 166, 197, 197, 201, 201, 213, 213, 222, 222, 225, 225, 248, 248, 500, 500, 520, 520, 532, 532, 562, 562, 565, 565, 590, 590], "X": [15, 16, 20, 24, 27, 34, 35, 41, 69, 69, 72, 96, 109, 115, 115, 116, 127, 127, 143, 145, 149, 154, 160, 161, 188, 195, 200, 205, 214, 216, 216, 226, 227, 230, 251, 256, 500, 502, 520, 537, 537, 538, 554, 564, 564, 566, 569, 591], "R": [16, 16, 30, 30, 38, 38, 48, 48, 52, 52, 89, 89, 115, 115, 115, 115, 131, 131, 133, 133, 149, 149, 159, 159, 196, 196, 203, 203, 216, 216, 222, 222, 228, 228, 253, 253, 500, 500, 525, 525, 540, 540, 562, 562, 566, 566, 579, 579], "A": [22, 22, 25, 25, 42, 42, 43, 43, 63, 63, 88, 88, 92, 92, 127, 127, 128, 128, 135, 135, 140, 140, 168, 168, 200, 200, 204, 204, 218, 218, 221, 221, 232, 232, 248, 248, 519, 519, 523, 523, 537, 537, 560, 560, 567, 567, 568, 568]}, "dispersion_cm-1": {"(ζ, 0, 0)": {"ζ = 0": [-31, 0, 0, 0, 35, 35, 35, 41, 54, 57, 72, 96, 96, 116, 117, 131, 137, 139, 139, 150, 153, 161, 168, 169, 193, 195, 204, 208, 208, 210, 210, 219, 225, 229, 246, 251, 499, 501, 520, 520, 532, 540, 554, 562, 564, 566, 587, 592], "ζ = 1/4*": [-11, 8, 17, 26, 31, 31, 42, 45, 52, 63, 72, 96, 105, 107, 114, 124, 134, 134, 144, 147, 150, 162, 162, 163, 190, 195, 202, 205, 212, 213, 214, 224, 225, 229, 248, 254, 500, 501, 520, 527, 536, 539, 554, 563, 564, 566, 579, 591], "ζ = 1/2": [15, 16, 20, 24, 27, 34, 35, 41, 69, 69, 72, 96, 109, 115, 115, 116, 127, 127, 143, 145, 149, 154, 160, 161, 188, 195, 200, 205, 214, 216, 216, 226, 227, 230, 251, 256, 500, 502, 520, 537, 537, 538, 554, 564, 564, 566, 569, 591]}, "(ζ, ζ, 0)": {"ζ = 0": [-31, 0, 0, 0, 35, 35, 35, 41, 54, 57, 72, 96, 96, 116, 117, 131, 137, 139, 139, 150, 153, 161, 168, 169, 193, 195, 204, 208, 208, 210, 210, 219, 225, 229, 246, 251, 499, 501, 520, 520, 532, 540, 554, 562, 564, 566, 587, 592], "ζ = 1/4*": [-3, 16, 20, 26, 27, 35, 40, 43, 55, 69, 75, 96, 106, 107, 113, 116, 135, 139, 140, 141, 145, 159, 159, 162, 194, 197, 201, 203, 215, 215, 217, 223, 228, 230, 248, 255, 503, 507, 522, 527, 533, 544, 555, 563, 565, 566, 573, 583], "ζ = 1/2": [-19, -19, 27, 27, 34, 40, 44, 44, 51, 80, 85, 96, 96, 97, 111, 116, 127, 127, 141, 144, 144, 153, 163, 163, 193, 199, 203, 208, 220, 220, 220, 220, 232, 232, 241, 255, 513, 524, 524, 524, 536, 536, 559, 563, 564, 568, 568, 568]}, "(0, 0, ζ)": {"ζ = 0": [-31, 0, 0, 0, 35, 35, 35, 35, 54, 57, 96, 96, 111, 116, 117, 131, 137, 137, 139, 139, 150, 161, 161, 168, 193, 193, 208, 208, 208, 210, 210, 219, 229, 229, 246, 251, 499, 501, 520, 520, 532, 532, 562, 562, 564, 566, 587, 592], "ζ = 1/4*": [-22, 4, 4, 20, 24, 24, 48, 48, 49, 49, 94, 94, 113, 116, 123, 135, 136, 136, 138, 138, 145, 160, 164, 164, 194, 194, 205, 205, 212, 212, 214, 221, 228, 228, 246, 250, 500, 501, 520, 520, 532, 532, 562, 562, 564, 566, 588, 591], "ζ = 1/2": [7, 7, 18, 18, 27, 27, 37, 37, 56, 56, 90, 90, 115, 115, 135, 135, 135, 135, 137, 137, 146, 146, 166, 166, 197, 197, 201, 201, 213, 213, 222, 222, 225, 225, 248, 248, 500, 500, 520, 520, 532, 532, 562, 562, 565, 565, 590, 590]}}, "density_of_states": {"bin_width_cm-1": 40, "percent_of_modes": [12, 10, 9, 15, 8, 17, 4, 0, 0, 0, 0, 0, 4, 10, 11], "percent_imaginary": 0.6}, "mean_frequency_cm-1": null, "zero_point_energy_meV_per_atom": null, "vibrational_entropy_J_per_K_mol_atoms": null, "isochoric_heat_capacity_J_per_K_mol_atoms": null}, "structure": {"cell": {"a": 5.398, "c": 9.637}, "sites": [["K", "2b", 0, 0, 0.25], ["Bi", "2c", 0.5, 0.5, 0], ["F", "4i", 0.2363, 0.2363, 0], ["F", "8o", 0.3119, 0.3119, 0.3556]], "relaxed_in": "r²SCAN", "starting_structure": "a calculated one from the Materials Project"}, "ground_state": {"method": "r²SCAN", "program": "our DFT code", "energy_above_hull_meV_per_atom": 5, "magnetic_order": "none"}, "notes_on_the_results": {"notes": ["There are imaginary modes at 2 of the 6 wavevectors that were calculated. The lowest calculated mode is 31i cm⁻¹ at Γ. It has 100% of its kinetic energy on F, and moves the atoms mostly perpendicular to c. F moves furthest. So the crystal would distort at 0 K, unless zero-point motion prevents it. Heat can make such a structure stable, which harmonic phonons can't show.", "The sums over the modes don't count as values, since they need every mode to be real. With every imaginary mode, which is 0.6% of all, taken as a real one of the same size, the sums over the zone give a mean frequency of 236 cm⁻¹, a zero-point energy of 43.8 meV per atom, and at 298 K an entropy of 34.1 and a heat capacity of 21.5 J/(K·mol of atoms). The lowest gap in the spectrum runs from 169 to 188 cm⁻¹.", "The remaining notes are on the crystal's structure and ground state.", "The crystal's relaxation began in space group P-4c2 with 16 atoms in the primitive cell, and ended within 0.03 Å of the higher symmetry of space group P4_2/mcm.", "The crystal lies 5 meV per atom above another structure of this formula, one built by analogy with a form of RbBiF₆, in space group R-3."]}, "run_times": {"this_property": ["Our DFT code, r²SCAN single point, 11 runs (16 atoms, 64 k-points): 18 to 31 s each on 4 vCPUs (AMD EPYC), summing to 5.1 min.", "Our DFT code, r²SCAN single point, 27 runs (32 atoms, 32 k-points): 14 to 22 s each on 16 vCPUs (AMD EPYC), summing to 8.1 min.", "Our DFT code, r²SCAN DFPT permittivity and Born charges with their ground state (16 atoms, 36 k-points, further k-points of its own for the field's response): 18 s on 16 vCPUs (AMD EPYC).", "phonopy, phonon spectrum and thermal properties from given force constants (16 atoms): 3 s on 4 vCPUs (AMD EPYC).", "phonopy, phonon density of states from given force constants (16 atoms): 2 s on 4 vCPUs (AMD EPYC).", "phonopy, phonon dispersion from given force constants (16 atoms): 1 s on 4 vCPUs (AMD EPYC).", "Together these used 2.6 vCPU-hours."]}}